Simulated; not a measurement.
{"formula": "Na2LiLaBr6", "space_group": "R3", "property": "refractive index and optical absorption", "method": {"name": "r²SCAN+rVV10 by independent particles, moved to HSE06's gap, without excitons, local fields, phonons or spin–orbit coupling", "program": "dft", "known_error": "In our tests on 54 crystals with direct gaps over 1.2 eV, it missed the refractive index measured below the gap by 3% on average, while Abbe numbers were about a quarter too high, and absorption near the edge was often only half the measured."}, "notes": ["r²SCAN+rVV10 misplaces the f levels of La, so the transitions from or to them are unreliable.", "The onsets rest on HSE06's gap, which is too narrow in such halides, and leave out excitons, which lower a real edge and so take back part of that error. In our tests on five, that gap lay from 1.5 eV under the measured edge of absorption to 0.3 above it.", "The remaining notes are on the crystal's structure and ground state.", "The gap of a halide in r²SCAN+rVV10 is typically 25 to 35% too narrow, by our tests."], "caution": "Some of these results are doubtful; see the notes after them.", "values": {"refractive_index_at_long_wavelengths": 1.75, "electronic_permittivity": 3.07, "refractive_index_at_589_nm": 1.78, "birefringence_at_long_wavelengths": 0.002, "birefringence_at_589_nm": 0.002, "abbe_number": 35, "onset_of_direct_absorption_at_1_per_μm_eV": 5.76, "onset_above_band_gap_eV": 0.19, "onset_of_direct_absorption_at_10_per_μm_eV": 5.86, "direct_absorption_at_589_nm_per_μm": 0, "efficiency_of_an_ideal_solar_cell_0.5_μm_thick_by_direct_absorption_percent": 0.0}, "structure": {"cell": {"a": 7.257, "c": 19.683}, "sites": [["Na", "3a", 0, 0, 0], ["Na", "3a", 0, 0, 0.4993], ["Li", "3a", 0, 0, 0.1992], ["La", "3a", 0, 0, 0.6948], ["Br", "9b", 0.0271, 0.6874, 0.2663], ["Br", "9b", 0.0378, 0.3614, 0.7712]], "relaxed_in": "r²SCAN+rVV10", "starting_structure": "a calculated one from the Alexandria database"}, "ground_state": {"method": "r²SCAN+rVV10", "program": "dft", "energy_above_hull_meV_per_atom": 59, "magnetic_order": "none"}, "notes_on_the_results": {"notes": ["Every transition is moved up by 1.23 eV, which makes the least direct gap 5.69 eV, as in HSE06. The band gap in HSE06 is 5.57 eV, and without phonons nothing is absorbed between the two.", "The transition across r²SCAN+rVV10's least direct gap, at Γ, is forbidden or nearly so: its Kane energy 2|p|²/m is under 0.01 eV. The first transition at that point whose mean Kane energy is 1 eV or more lies 0.80 eV higher.", "Up to 13 eV, the mean ε₂, smoothed by 0.1 eV, has peaks of 4.6 at 6.8 eV, 4.7 at 8.5 eV and 3.8 at 12.1 eV.", "Spin–orbit coupling, which is left out, narrows the least direct gap by 0.09 eV, and may move the onsets by as much."]}, "run_times": {"this_property": ["HSE06 single point with band energies (10 atoms, 25 k-points, bands at 3 k-points): 21 s on 16 vCPUs (Intel Xeon).", "r²SCAN+rVV10 single point with independent-particle optics (10 atoms, 4×4×4 k-mesh, 102 bands, k·p interpolation between the k-points): 63 s on 4 vCPUs (Intel Xeon).", "r²SCAN+rVV10 single point with independent-particle optics (10 atoms, 4×4×4 k-mesh, 1 k-point for the optics, 38 empty bands): 60 s on 4 vCPUs (Intel Xeon).", "Together these used 14 vCPU-minutes."]}}